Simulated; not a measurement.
{"fragment": "SiH2I", "formula": "SiH2I", "covered_by": "(CH3)3CN*, 4 in the cell, or 2.4 a nm²", "face": "tetragonal MoSi₂(112)", "about": "Part of a network of reactions for the thermal atomic layer deposition of MoSi2 on itself. The slab was cut from the crystal at rev-vdW-DF2's lattice (a = 3.215, c = 7.867 Å), and is 8.3 Å thick, with its lowest 57% of atoms held and Si outermost. In rev-vdW-DF2 it had the lowest surface energy of 19 endings of 9 low-index faces that aren't polar, each in its smallest cell, at chemical potentials midway between those of the film's equilibria with its two neighbouring solids. In rev-vdW-DF2's tests of this slab with Cl, CO and an adatom, a finer k-mesh than the energies' moved an energy of adsorption by up to 0.02 eV (1.8%), a wider cell (where the site was the same) by 0.03 eV (2.3%), and more held layers by 0.09 eV (7.4%), where the percentages are of those energies' mean size. Its outer atoms shift off their symmetric places, in patterns that lie within 0.02 eV a cell of one another. The film is taken to be this form of the crystal, though it may grow in another, or be amorphous.", "method": "Plane-wave PAW DFT in our DFT code. rev-vdW-DF2 made the structures and vibrations, from starts that learned potentials proposed, and r²SCAN+rVV10, optB88-vdW and RPBE are single points on those structures. optB88-vdW is close kin to rev-vdW-DF2, so their agreement shows little. RPBE has no dispersion, so it binds large fragments too weakly, to the slab and to each other. A star marks what is adsorbed. Energies are electronic, with no zero-point energy unless they say so. PET-MAD ran with D3 dispersion. The slab is Mo32Si80, with its lowest 64 atoms held, in a cell of 1.65 nm² by 25 Å, with a dipole correction. Its k-mesh is 2×2 shifted for structures and 2×2 shifted for energies, which are extrapolated from a Gaussian smearing of 0.2 eV. Each energy had a search for lower electronic states. rev-vdW-DF2's also tested for a magnet, and the other methods have spin only where it found one. In a bond or a structure the slab's atoms are marked (s) and the layer's (l), and z is from the slab's highest atom under the layer alone. Atoms count as bonded within 1.22 times the sum of their covalent radii plus 0.1 Å, and hollows of different stacking aren't told apart. Wavenumbers are with the slab held still, so by the reduced mass the stretch of a bond to one of its atoms is too low, by up to about half where that atom is much the lighter. The layer is held still too, so the stretch of a heavy atom's bond to one of its light atoms can be several times too low. The layer's copies are spectators, and whatever the equation names is added to them. Every structure has that same count, which stay whole on the slab but are arranged anew, and its energy is taken against the layer alone, as its own search arranged it, which needn't be the lowest way. What is added can squeeze the spectators into the rest of a small cell, which can cost more than on a wide face at this coverage. Only a metal atom that is added, bare or in a complex, may bond to spectators, and not if one of its ligands is their like. Any other bond to one counts as another species, and so as another step. Whether such a layer would form, or last at a process's temperature, isn't tested here.", "the_layer_alone_in_rev-vdW-DF2": {"copies_by_their_bonds": {"N to 1 Mo and 2 Si": 4}}, "known_errors": ["Against 9 binding energies of H, O and small molecules on Ru, Rh and Ir, derived from measurements, the mean absolute error was 0.33 eV (29% of the mean size) in rev-vdW-DF2, 0.49 (43%) in r²SCAN+rVV10, 0.33 (29%) in optB88-vdW and 0.29 (25%) in RPBE. In rev-vdW-DF2, all of them were too strong. RPBE's error is mostly that of NH₃ and two alkanes, which it binds too weakly or not at all. In rev-vdW-DF2, 7 differences between them of over 0.2 eV (0.61 on average) were 25% off, and 100% had the right sign. So rev-vdW-DF2 missed our pass mark (0.2 eV and 25%, with differences under 50% off and 85% right in sign). Trends between faces are barely tested. No measured case had a halogen, a precursor or a large ligand, or was on Mo or a compound.", "That check is of clean faces. Among spectators only two values were checked, water's binding among O on Ru and CO's barrier to burning among O on Rh (with 0.44 of a layer, against the measured 0.5), and the mean absolute error was 0.18 eV (20% of the mean size) in rev-vdW-DF2, 0.33 (37%) in r²SCAN+rVV10, 0.18 (21%) in optB88-vdW and 0.27 (30%) in RPBE. These are too few for a pass.", "A lower arrangement may exist. A fragment that is no step's reactant has seldom had such a start.", "Of 161 random states and tops on covered faces, a search twice as long from another seed found one lower by over 0.1 eV for 29 (18%), by 1.12 eV at most, and only a higher one for 25. It found one for 1 of the 2 that had none.", "In 14 random cases with no spin in the narrower cells, VASP's r²SCAN+rVV10 gave the saddles' heights over their two ends within 0.008 eV of this program's on average (1.0% of their mean size), and 0.04 eV at worst."], "search": "The learned potential PET-MAD relaxed 72 starts, and then 32 changes to the lowest. Some were set aside, as it broke up (4 starts); it bonded to a spectator (2 starts). Another learned potential relaxed the lowest again. DFT relaxed 2 of the proposed structures.", "reaction": "SiH4(g) + HI(g) → SiH2I* + 1.5 H2(g)", "its_energy_eV": {"covered": {"rev-vdW-DF2": -1.37, "r²SCAN+rVV10": -1.55, "optB88-vdW": -1.48, "RPBE": -0.07, "range": "1.48 eV, 132% of their mean size (0.18 eV without RPBE)", "signs": "agree"}, "clean": {"rev-vdW-DF2": -1.71, "r²SCAN+rVV10": -1.82, "optB88-vdW": -1.77, "RPBE": -1.13}}, "rise_from_the_clean_face_eV": {"rev-vdW-DF2": 0.35, "r²SCAN+rVV10": 0.27, "optB88-vdW": 0.29, "RPBE": 1.06, "range": "0.79 eV, 160% of their mean size (0.08 eV without RPBE)", "signs": "agree"}, "in_rev-vdW-DF2": {"bonded": "Si to 1 Si", "bonded_on_the_clean_face": "Si to 1 Si", "bonds_to_the_slab_Å": {"Si1–Si(s)": [2.38]}, "own_bonds_Å": {"Si1–H2": 1.5, "Si1–H3": 1.5, "Si1–I4": 2.52}, "bader_charge_e": -0.24, "bader_charges_e": {"Si1": 1.57, "H2": -0.65, "H3": -0.64, "I4": -0.53}, "work_function_eV": {"the_layer_alone": 3.35, "with_it": 3.59}, "wavenumbers_cm-1": "31 40 62 111 251 324 419 613 705 899 2098 2114", "to_the_nearest_spectators_Å": ["H3–H(l) 2.49", "Si1–H(l) 3.10", "I4–H(l) 3.17"], "structure_Å": "Si1 0.00 0.00 2.42; H2 -0.65 -0.91 3.42; H3 -0.40 1.39 2.80; I4 2.44 -0.12 3.05; Si(s) -0.31 -0.43 0.10; H(l) -2.34 2.94 2.54; H(l) 0.97 -2.83 1.62; H(l) 1.74 2.93 2.60"}, "notes": ["Some of the clean face's values are from a cell of another width."], "run_times": ["a search for a fragment's layers with the learned potential PET-MAD (224 atoms): 6,146 s on 16 vCPUs (AMD EPYC).", "anneals by molecular dynamics, and relaxations with a learned potential, and not DFT (168 atoms): 145 s on one shared H100.", "relaxations with a learned potential, and not DFT, 2 runs (168 to 172 atoms): 1 to 2 s each on one shared H100.", "rev-vdW-DF2 relaxation of a slab in our DFT code, 4 runs (168 to 172 atoms): 158 to 233 s each on 16 vCPUs (AMD EPYC).", "rev-vdW-DF2 single point on a slab in our DFT code, with a search for lower electronic states, 4 runs (168 to 172 atoms): 89 to 353 s each on 16 vCPUs (AMD EPYC, Intel Xeon).", "a search for a fragment's poses with the learned potential PET-MAD (116 atoms): 215 s on 16 vCPUs (Intel Xeon).", "a search for a fragment's poses among spectators with the learned potential PET-MAD (172 atoms): 762 s on 16 vCPUs (AMD EPYC).", "r²SCAN+rVV10 single point on a slab in our DFT code, with a search for lower electronic states, 2 runs (168 to 172 atoms): 99 to 152 s each on 16 vCPUs (AMD EPYC, Intel Xeon).", "optB88-vdW single point on a slab in our DFT code, with a search for lower electronic states, 2 runs (168 to 172 atoms): 41 to 80 s each on 16 vCPUs (AMD EPYC, Intel Xeon).", "RPBE single point on a slab in our DFT code, with a search for lower electronic states, 2 runs (168 to 172 atoms): 35 to 65 s each on 16 vCPUs (AMD EPYC, Intel Xeon).", "rev-vdW-DF2 force constants of an adsorbate by finite differences in our DFT code (172 atoms): 601 s on 16 vCPUs (AMD EPYC)."]}